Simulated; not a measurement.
{"material": "amorphous Hf₅₇Al₃₁Si₆Ti₆ oxide", "nominal_atomic_percent": {"Al": 10.9, "Hf": 20.04, "O": 64.85, "Si": 2.11, "Ti": 2.11}, "how_its_cells_were_made": "The learned potential PET-MAD-S 1.6 cooled 6 melts of about 100 atoms (starting temperature 4100 to 4400 K) at 91 to 98 K/ps, with its pressure corrected to DFT's, to 45% of their starting temperature, and then to 300 K in a few ps. VASP, in r²SCAN+rVV10 without spin, then relaxed each glass's atoms and volume at 0 K. Springs kept the hot anions from pairing. So fast a quench leaves more disorder than a real glass has, and the composition may really crystallise or unmix.", "cell": "Number 1 of 6. One cell's values scatter about the glass's.", "atoms_in_the_cell": {"Al": 10, "Hf": 20, "O": 63, "Si": 2, "Ti": 2}, "structure": {"method": "A learned potential's quench, last relaxed in r²SCAN+rVV10 by our DFT code.", "cubic_cell_side_angstrom": 10.477, "positions_angstrom": {"Al": [[3.79, 6.07, 9.12], [7.32, 1.05, 1.86], [10.21, 1.12, 8.95], [3.33, 5.22, 5.04], [8.86, 6.96, 6.87], [9.92, 9.26, 1.04], [2.54, 7.8, 6.97], [1.08, 4.52, 2.9], [6.8, 5.74, 8.79], [6.37, 5.64, 1.82]], "Hf": [[2.78, 2.07, 4.9], [3.48, 6.77, 1.94], [6.58, 1.3, 8.87], [4.48, 0.11, 2.12], [0.04, 1.51, 2.04], [8.61, 3.42, 0.04], [3.11, 0.81, 9.36], [8.46, 3.3, 3.96], [4.41, 3.54, 7.49], [3.62, 3.39, 1.9], [0.15, 6.89, 4.35], [1.89, 9.47, 3.84], [9.82, 0.3, 5.41], [6.42, 5.84, 5.14], [9.52, 6.41, 1.16], [1.29, 3.65, 9.64], [8.43, 3.51, 7.1], [6.36, 1.22, 5.48], [5.43, 8.82, 7.96], [4.85, 8.46, 4.59]], "O": [[6.2, 9.91, 9.6], [2.26, 5.12, 1.8], [2.63, 2.64, 0.27], [3.74, 8.74, 2.82], [4.84, 4.88, 6.05], [8.18, 9.79, 4.64], [3.43, 10.3, 0.51], [8.63, 1.95, 8.65], [9.23, 7.89, 2.92], [10.07, 0.01, 7.45], [10.03, 5.42, 2.91], [2.4, 6.13, 6.36], [4.39, 6.39, 4.08], [9.07, 8.13, 8.09], [4.99, 1.99, 1.88], [7.9, 4.37, 8.93], [6.41, 7.42, 9.22], [4.64, 2.03, 8.98], [1.45, 2.83, 2.77], [1.68, 7.47, 3.23], [0.03, 3.95, 7.93], [8.39, 1.75, 5.95], [10.43, 6.35, 6.41], [3.03, 0.73, 3.4], [7.69, 5.38, 0.67], [5.7, 7.27, 1.4], [1.48, 5.12, 4.49], [1.41, 1.7, 8.63], [3.05, 8.72, 5.51], [10.33, 4.79, 0.13], [5.21, 5.02, 8.8], [6.61, 7.76, 3.72], [6.42, 2.75, 7.38], [7.13, 1.81, 3.52], [5.38, 10.35, 4.35], [7.14, 1.98, 0.3], [3.82, 10.02, 8.06], [9.85, 3.93, 5.5], [6.39, 9.99, 1.7], [2.46, 3.51, 6.38], [7.53, 5.85, 7.11], [7.09, 5.11, 3.32], [8.91, 0.27, 1.55], [10.28, 9.94, 9.77], [3.91, 7.42, 8.01], [6.45, 0.04, 7.13], [4.47, 1.94, 5.94], [4.79, 4.95, 1.57], [8.48, 7.16, 5.15], [1.26, 8.44, 7.95], [2.76, 4.65, 8.72], [7.26, 3.98, 5.44], [8.96, 3.07, 2.01], [0.32, 7.73, 0.7], [10.32, 2.17, 0.02], [8.36, 8.21, 0.59], [5.85, 7.79, 6.21], [3.58, 3.71, 3.94], [0.22, 8.87, 4.94], [9.82, 1.66, 3.89], [3.34, 6.92, 0.06], [1.35, 0.67, 5.24], [0.75, 10.09, 2.18]], "Si": [[8.08, 8.31, 4.02], [10.34, 9.09, 8.32]], "Ti": [[6.63, 8.51, 0.41], [0.89, 4.7, 6.44]]}}, "density": {"method": "The volume that VASP's r²SCAN+rVV10 gave after the learned potential's quench.", "known_error": "It was 4% from the measured density (root mean square) in 45 oxide glasses and dense films.", "g_per_cm3": 7.22}, "thermal_conductivity": {"method": "Calculated by the harmonic theory of Allen and Feldman, in r²SCAN+rVV10 without spin, by our plane-wave PAW DFT code. That relaxed the cell's atoms again at its volume, to 0.003 eV/Å, and found its force constants by perturbation theory, at 500 eV and Γ. They were interpolated to 4×4×4 wavevectors, with the long-ranged forces of the Born charges. A mode's diffusivity sums its couplings to the others by the heat flux, and we gave that sum's delta function a Gaussian's standard deviation of 1.3 meV, which is four spacings of the lower half of the modes. The modes have Bose–Einstein statistics, and the structure is frozen at every temperature. Anharmonicity, the long free paths of sound waves, any electrons' heat and a film's interfaces are left out.", "known_error": "It usually reads low, and it failed its check on films. For about 55 bulk oxide glasses at room temperature, it gave a median 0.8 of the measured value, and 0.65 to 1.1 for eight in ten. About a quarter of those were measured as diffusivities, which we multiplied by our own heat capacities. For 19 oxide and nitride films the median was 0.8 too, but that range was 0.5 to 1.6, and it predicted the changes between one laboratory's films no better than assuming none. In–Zn and In–Ga–Zn oxides read 0.45 to 0.75, and no oxide of Hf or Zr could be checked. Other temperatures are nearly unchecked, and the cold values can be much lower still, as Si₃N₄'s was at 100 K.", "at_300_k_w_per_m_k": 0.86, "along_x_y_and_z_at_300_k_w_per_m_k": [0.829, 0.887, 0.865], "by_temperature_w_per_m_k": {"100 K": 0.384, "150 K": 0.554, "200 K": 0.687, "250 K": 0.786, "300 K": 0.86, "400 K": 0.956, "500 K": 1.01, "600 K": 1.04}}, "dielectric_response": {"method": "Perturbation theory in r²SCAN+rVV10 by our DFT code, on a shifted 2×2×2 mesh, with the ions' part from the harmonic modes at Γ. One soft mode can dominate that part in a cell.", "known_error": "These weren't themselves checked against measurements. In 356 oxide cells both constants were a median 2% above those of a method in VASP, whose static constant erred by about 25% against measured oxides. That one was 1.6 to 1.8 times too high for five of nine films with much La or Zr, and only 0.4 to 0.6 of the four highest measured constants, those of Nb₂O₅, SrTa₂O₆, LaLuO₃ and a bismuth borate.", "electronic_dielectric_constant": 3.92, "static_dielectric_constant": 16.1, "mean_born_charges_e": {"Al": 3.03, "Hf": 4.88, "O": -2.29, "Si": 3.39, "Ti": 4.71}}, "run_times": ["r²SCAN+rVV10 relaxation, perturbation theory with a field and Allen–Feldman sums in our DFT code (97 atoms): 661 s on 16 vCPUs (AMD EPYC)."]}